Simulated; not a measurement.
{"formula": "Na3Fe2(PO4)3", "space_group": "C2/c", "property": "Bader charges", "method": {"name": "r²SCAN+U (U = 2.5 eV on Fe), with Bader's analysis of the density", "program": "our DFT code", "known_error": "In our tests on over 100 crystals, our DFT code's and VASP's mean charges of an element differed by 0.01 e in the median, and by about 0.3 e at most, in perchlorates, where our DFT code's match a calculation with all the electrons."}, "notes": ["A Bader charge is not an oxidation state: in a salt it's usually smaller, and in an alloy it also counts how the atoms share the space.", "Our own script averages the atoms' charges, and gives any maximum of the density on a bond between two like atoms of a non-metal or metalloid to those atoms.", "The remaining notes are on the crystal's structure and ground state.", "In our tests on oxides, the gap in r²SCAN with a U missed measured ones by 0.5 eV on average, and was about as often too wide as too narrow.", "r²SCAN+U can choose the wrong magnetic order, or give one to a crystal that really has none."], "structure": {"cell": {"a": 15.149, "b": 8.778, "c": 8.814, "beta": 125.65}, "sites": [["Na", "4c", 0.25, 0.25, 0], ["Na", "8f", 0.1784, 0.0695, 0.2412], ["Fe", "8f", 0.1027, 0.2557, 0.5573], ["P", "4e", 0, 0.955, 0.25], ["P", "8f", 0.1495, 0.4017, 0.2625], ["O", "8f", 0.0421, 0.3315, 0.1037], ["O", "8f", 0.073, 0.0552, 0.4247], ["O", "8f", 0.0785, 0.1419, 0.7343], ["O", "8f", 0.1574, 0.4253, 0.7481], ["O", "8f", 0.1686, 0.3682, 0.4503], ["O", "8f", 0.2383, 0.3262, 0.2518]], "relaxed_in": "r²SCAN+U (U = 2.5 eV on Fe)", "starting_structure": "a calculated one from the Materials Project"}, "values": {"mean_charges_e": {"Na": 0.9, "Fe": 2.07, "P": 3.89, "O": -1.54}, "mean_basin_volumes_Å3": {"Na": 8.4, "Fe": 7.6, "P": 2.8, "O": 15.5}}, "ground_state": {"method": "r²SCAN+U", "program": "our DFT code", "energy_above_hull_meV_per_atom": 0, "magnetic_order": "antiferromagnetic"}, "run_times": {"this_property": ["Our DFT code, r²SCAN+U single point with Bader charges (40 atoms, 72 k-points, spin-polarised): 1.7 min on 16 vCPUs (AMD EPYC)."]}}